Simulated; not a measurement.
{"formula": "WRhIr2", "space_group": "Amm2", "property": "orbital make-up of the electronic states", "method": {"name": "r²SCAN, with Löwdin's projections of the states", "program": "our DFT code", "known_error": "In our tests on 61 crystals, our DFT code and VASP agreed within 0.05 eV on a centre and 1 point on a share nine times in ten, but another choice of orbitals often changes a share by 10 to 60% of itself, and typically moves a centre by 0.1 eV, or by 0.3 for an early metal's d and 0.7 for a metal's p."}, "notes": ["Our DFT code projects the states on free atoms' orbitals, made orthogonal by Löwdin's method, and our own script averages over energy, so counts and shares are approximate.", "A shell's centre is the mean energy of the middle 80% of its filled states, over all its element's atoms, and its marks are the means around their 10% and 90% points. Its count includes its share of the bonds, so a formally empty shell has one too.", "Energies are from the Fermi level, and states are counted down to −12 eV, or −17 for W 5d. A shell may have gaps between its marks, so its centre is a mean and needn't be a level. Weight in a distant band can pull a mark far out, and the centre too.", "Densities of states are of both spins, and are converged to about 5%, except beside narrow peaks and in dips. Those at the Fermi level are averaged over about 0.1 eV, so beside a steep edge they take in its tail.", "The rest of the states lies in shells that aren't named, such as most elements' outer s, or in no orbital, as between the atoms. Most metals' empty p shells aren't projected on, so their neighbours' counts and shares take in part of that weight.", "These states are calculated without spin–orbit coupling, which would split Ir 5d and W 5d."], "structure": {"cell": {"a": 4.38, "b": 5.489, "c": 9.523}, "sites": [["W", "2a", 0, 0, 0], ["W", "2b", 0.5, 0, 0.3346], ["Rh", "4d", 0, 0.2489, 0.2508], ["Ir", "2a", 0, 0, 0.5016], ["Ir", "2b", 0.5, 0, 0.8345], ["Ir", "4e", 0.5, 0.2491, 0.5856]], "relaxed_in": "r²SCAN", "starting_structure": "a calculated one from the Open Quantum Materials Database"}, "values": {"filled_shells": {"W 5d": {"electrons_per_atom": 4.8, "centre_eV": -3.91, "lower_mark_eV": -6.9, "upper_mark_eV": -1.3}, "Rh 4d": {"electrons_per_atom": 8.2, "centre_eV": -3.65, "lower_mark_eV": -6.4, "upper_mark_eV": -1.3}, "Ir 5d": {"electrons_per_atom": 7.8, "centre_eV": -4.11, "lower_mark_eV": -6.8, "upper_mark_eV": -1.4}}, "states_at_the_fermi_level_per_eV_per_atom": 0.59, "mean_states_per_eV_per_atom_in_ranges_from_the_fermi_level": {"−1.5 to 0 eV": 0.58, "−0.3 to 0 eV": 0.51, "0 to 0.3 eV": 0.68, "0 to 1.5 eV": 0.88}, "shares_at_the_fermi_level_percent": {"Ir 5d": 44, "Rh 4d": 29, "W 5d": 21, "the rest": 6}, "states_at_the_fermi_level_per_eV_per_atom_of_its_element": {"W 5d": 0.5, "Rh 4d": 0.69, "Ir 5d": 0.52}}, "ground_state": {"method": "r²SCAN", "program": "our DFT code", "energy_above_hull_meV_per_atom": 0, "magnetic_order": "none"}, "notes_on_the_results": {"notes": ["Within 1.5 eV of the Fermi level the density of states, per eV and atom and averaged over about 0.1 eV, is highest (1.34) at the lower end of that range. Within 1.5 eV of the Fermi level it is lowest (0.40) at −0.55 eV."]}, "run_times": {"this_property": ["Our DFT code, r²SCAN single point with density of states (8 atoms, 8×8×8 k-mesh, 2,940-point k-mesh for the density of states): 42 s on 16 vCPUs (AMD EPYC)."]}}